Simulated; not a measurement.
{"formula": "C14H12FeN2O6", "space_group": "C2/c", "property": "one free layer's structure and bands, and the energy to peel it off the crystal", "method": {"name": "r²SCAN+rVV10, with HSE06 for the gap that is marked so", "program": "dft", "known_error": "Layers with moments or a Hubbard U are all but untested against measurement, and in our tests of r²SCAN+rVV10 on others its exfoliation energies lay within the wide scatter of measurements for three crystals and 35% under the one measurement for a fourth, the gaps of 11 monolayers were on average a fifth narrower than tunnelling spectra give on a substrate (which itself narrows them), and the ionisation energies of three dichalcogenides were within 0.15 eV of the usual values on a substrate, so that with the narrow gaps their affinities came out 0.4 to 0.6 eV too large, while wide-gap BN's ionisation energy was 1.5 eV too small. Those tests were all without HSE06."}, "notes": ["The gap is called direct or indirect in the zone of the layer's magnetic cell.", "X lies along the layer's a, and Y along its b.", "The layer's values leave out spin–orbit coupling.", "The free layer keeps the order of spins that it has within the crystal, and no other was tried.", "The shortest contact between the crystal's layers is H–H.", "The layer was relaxed with about 14 Å of vacuum between its images, keeping its symmetry, and wasn't tested for distortions or unstable vibrations. Its cell is converged to about 0.3% by its stress, with any steps made between relaxations in fixed cells.", "The space group and the ground state are the bulk crystal's, as are the sizes of the errors in the later notes, though their warnings about the method hold for the layer too.", "The remaining notes are on the crystal's structure and ground state.", "Without a U, the gap in r²SCAN+rVV10 of a compound with moments on an open d shell can be several times too narrow.", "r²SCAN+rVV10 can choose the wrong magnetic order, or give one to a crystal that really has none."], "caution": "Some of these results are doubtful; see the notes after them.", "values": {"exfoliation_energy_meV_per_Å2": 12.1, "exfoliation_energy_meV_per_atom": 11, "layer_band_gap_eV": 1.11, "layer_gap_is_direct": null, "layer_least_direct_gap_eV": 1.11, "layer_least_direct_gap_at": "Γ", "layer_band_gap_hse06_eV": 2.51, "layer_ionisation_energy_eV": 2.89, "layer_electron_affinity_eV": 1.77, "layer_magnetic_order": "antiferromagnetic", "layer_thickness_between_outermost_nuclei_Å": 10.35, "layer_strain_when_freed_percent": {"least": -0.4, "greatest": 0.0}, "layer_spacing_in_the_crystal_Å": 10.76, "shortest_contact_between_layers_Å": 2.22}, "structure": {"free_layer": {"layer_group_in_its_standard_setting": "p2/b11", "cell": {"a": 9.841, "b": 12.436, "gamma": 90.0}, "columns": ["element", "x", "y", "height_Å", "moment_within_its_sphere_μB"], "atoms": [["N", 0.0299, 0.9244, -1.982, 0.03], ["N", 0.4701, 0.4244, -1.982, -0.03], ["N", 0.5299, 0.9244, -1.982, -0.03], ["N", 0.9701, 0.4244, -1.982, 0.03], ["N", 0.0299, 0.5756, 1.982, 0.03], ["N", 0.4701, 0.0756, 1.982, -0.03], ["N", 0.5299, 0.5756, 1.982, -0.03], ["N", 0.9701, 0.0756, 1.982, 0.03], ["H", 0.0484, 0.7482, -5.173, 0.0], ["H", 0.4516, 0.2482, -5.173, 0.0], ["H", 0.5484, 0.7482, -5.173, 0.0], ["H", 0.9516, 0.2482, -5.173, 0.0], ["H", 0.1191, 0.4006, -4.987, 0.0], ["H", 0.3809, 0.9006, -4.987, 0.0], ["H", 0.6191, 0.4006, -4.987, 0.0], ["H", 0.8809, 0.9006, -4.987, 0.0], ["H", 0.124, 0.5092, -2.908, 0.0], ["H", 0.376, 0.0092, -2.908, 0.0], ["H", 0.624, 0.5092, -2.908, 0.0], ["H", 0.876, 0.0092, -2.908, 0.0], ["H", 0.1134, 0.1221, -2.665, 0.0], ["H", 0.3866, 0.6221, -2.665, 0.0], ["H", 0.6134, 0.1221, -2.665, 0.0], ["H", 0.8866, 0.6221, -2.665, 0.0], ["H", 0.1385, 0.25, -1.953, 0.0], ["H", 0.3615, 0.75, -1.953, 0.0], ["H", 0.6385, 0.25, -1.953, 0.0], ["H", 0.8615, 0.75, -1.953, 0.0], ["H", 0.1867, 0.8333, -1.244, 0.0], ["H", 0.3133, 0.3333, -1.244, 0.0], ["H", 0.6867, 0.8333, -1.244, 0.0], ["H", 0.8133, 0.3333, -1.244, 0.0], ["H", 0.1867, 0.6667, 1.244, 0.0], ["H", 0.3133, 0.1667, 1.244, 0.0], ["H", 0.6867, 0.6667, 1.244, 0.0], ["H", 0.8133, 0.1667, 1.244, 0.0], ["H", 0.1385, 0.25, 1.953, 0.0], ["H", 0.3615, 0.75, 1.953, 0.0], ["H", 0.6385, 0.25, 1.953, 0.0], ["H", 0.8615, 0.75, 1.953, 0.0], ["H", 0.1134, 0.3779, 2.665, 0.0], ["H", 0.3866, 0.8779, 2.665, 0.0], ["H", 0.6134, 0.3779, 2.665, 0.0], ["H", 0.8866, 0.8779, 2.665, 0.0], ["H", 0.124, 0.9908, 2.908, 0.0], ["H", 0.376, 0.4908, 2.908, 0.0], ["H", 0.624, 0.9908, 2.908, 0.0], ["H", 0.876, 0.4908, 2.908, 0.0], ["H", 0.1191, 0.0994, 4.987, 0.0], ["H", 0.3809, 0.5994, 4.987, 0.0], ["H", 0.6191, 0.0994, 4.987, 0.0], ["H", 0.8809, 0.5994, 4.987, 0.0], ["H", 0.0484, 0.7518, 5.173, 0.0], ["H", 0.4516, 0.2518, 5.173, 0.0], ["H", 0.5484, 0.7518, 5.173, 0.0], ["H", 0.9516, 0.2518, 5.173, 0.0], ["Fe", 0.0, 0.0, 0.0, 3.5], ["Fe", 0.0, 0.5, 0.0, 3.5], ["Fe", 0.5, 0.0, 0.0, -3.5], ["Fe", 0.5, 0.5, 0.0, -3.5], ["C", 0.043, 0.7988, -4.293, -0.01], ["C", 0.457, 0.2988, -4.293, 0.01], ["C", 0.543, 0.7988, -4.293, 0.01], ["C", 0.957, 0.2988, -4.293, -0.01], ["C", 0.0491, 0.3825, -4.183, 0.0], ["C", 0.451, 0.8825, -4.183, 0.0], ["C", 0.5491, 0.3825, -4.183, 0.0], ["C", 0.9509, 0.8825, -4.183, 0.0], ["C", 0.1295, 0.779, -3.219, 0.0], ["C", 0.3705, 0.279, -3.219, 0.0], ["C", 0.6295, 0.779, -3.219, 0.0], ["C", 0.8705, 0.279, -3.219, 0.0], ["C", 0.0535, 0.4432, -3.02, 0.0], ["C", 0.4465, 0.9432, -3.02, 0.0], ["C", 0.5535, 0.4432, -3.02, 0.0], ["C", 0.9465, 0.9432, -3.02, 0.0], ["C", 0.1905, 0.1765, -2.27, 0.0], ["C", 0.3095, 0.6765, -2.27, 0.0], ["C", 0.6905, 0.1765, -2.27, 0.0], ["C", 0.8095, 0.6765, -2.27, 0.0], ["C", 0.1204, 0.8443, -2.09, -0.01], ["C", 0.3796, 0.3443, -2.09, 0.01], ["C", 0.6204, 0.8443, -2.09, 0.01], ["C", 0.8796, 0.3443, -2.09, -0.01], ["C", 0.2468, 0.624, -1.042, 0.0], ["C", 0.2532, 0.124, -1.042, 0.0], ["C", 0.7468, 0.624, -1.042, 0.0], ["C", 0.7532, 0.124, -1.042, 0.0], ["C", 0.2468, 0.876, 1.042, 0.0], ["C", 0.2532, 0.376, 1.042, 0.0], ["C", 0.7468, 0.876, 1.042, 0.0], ["C", 0.7532, 0.376, 1.042, 0.0], ["C", 0.1204, 0.6557, 2.09, -0.01], ["C", 0.3796, 0.1557, 2.09, 0.01], ["C", 0.6204, 0.6557, 2.09, 0.01], ["C", 0.8796, 0.1557, 2.09, -0.01], ["C", 0.1905, 0.3235, 2.27, 0.0], ["C", 0.3095, 0.8235, 2.27, 0.0], ["C", 0.6905, 0.3235, 2.27, 0.0], ["C", 0.8095, 0.8235, 2.27, 0.0], ["C", 0.0535, 0.0568, 3.02, 0.0], ["C", 0.4465, 0.5568, 3.02, 0.0], ["C", 0.5535, 0.0568, 3.02, 0.0], ["C", 0.9465, 0.5568, 3.02, 0.0], ["C", 0.1295, 0.721, 3.219, 0.0], ["C", 0.3705, 0.221, 3.219, 0.0], ["C", 0.6295, 0.721, 3.219, 0.0], ["C", 0.8705, 0.221, 3.219, 0.0], ["C", 0.0491, 0.1175, 4.183, 0.0], ["C", 0.451, 0.6175, 4.183, 0.0], ["C", 0.5491, 0.1175, 4.183, 0.0], ["C", 0.9509, 0.6175, 4.183, 0.0], ["C", 0.043, 0.7012, 4.293, -0.01], ["C", 0.457, 0.2012, 4.293, 0.01], ["C", 0.543, 0.7012, 4.293, 0.01], ["C", 0.957, 0.2012, 4.293, -0.01], ["O", 0.2178, 0.6964, -3.343, 0.0], ["O", 0.2822, 0.1964, -3.343, 0.0], ["O", 0.7178, 0.6964, -3.343, 0.0], ["O", 0.7822, 0.1964, -3.343, 0.0], ["O", 0.1197, 0.612, -0.99, 0.03], ["O", 0.3802, 0.112, -0.99, -0.03], ["O", 0.6198, 0.612, -0.99, -0.03], ["O", 0.8802, 0.112, -0.99, 0.03], ["O", 0.1707, 0.0991, -0.139, 0.02], ["O", 0.3293, 0.5991, -0.139, -0.02], ["O", 0.6707, 0.0991, -0.139, -0.02], ["O", 0.8293, 0.5991, -0.139, 0.02], ["O", 0.1707, 0.4009, 0.139, 0.02], ["O", 0.3293, 0.9009, 0.139, -0.02], ["O", 0.6707, 0.4009, 0.139, -0.02], ["O", 0.8293, 0.9009, 0.139, 0.02], ["O", 0.1197, 0.888, 0.99, 0.03], ["O", 0.3802, 0.388, 0.99, -0.03], ["O", 0.6198, 0.888, 0.99, -0.03], ["O", 0.8802, 0.388, 0.99, 0.03], ["O", 0.2178, 0.8036, 3.343, 0.0], ["O", 0.2822, 0.3036, 3.343, 0.0], ["O", 0.7178, 0.8036, 3.343, 0.0], ["O", 0.7822, 0.3036, 3.343, 0.0]], "relaxed_in": "r²SCAN+rVV10"}, "bulk_crystal": {"cell": {"a": 21.542, "b": 4.922, "c": 12.485, "beta": 92.19}, "sites": [["N", "8f", 0.0922, 0.0598, 0.4307], ["H", "8f", 0.057, 0.3706, 0.3371], ["H", "8f", 0.0897, 0.2766, 0.7563], ["H", "8f", 0.1233, 0.2241, 0.6317], ["H", "8f", 0.1358, 0.2472, 0.0177], ["H", "8f", 0.2329, 0.23, 0.9154], ["H", "8f", 0.2413, 0.1063, 0.2675], ["Fe", "4a", 0, 0, 0], ["C", "8f", 0.0482, 0.5055, 0.627], ["C", "8f", 0.0967, 0.2406, 0.351], ["C", "8f", 0.1048, 0.3792, 0.684], ["C", "8f", 0.1408, 0.1051, 0.9526], ["C", "8f", 0.1491, 0.2614, 0.2898], ["C", "8f", 0.1949, 0.0926, 0.8959], ["C", "8f", 0.1997, 0.0926, 0.3131], ["O", "8f", 0.0062, 0.3411, 0.5988], ["O", "8f", 0.0461, 0.2405, 0.1147], ["O", "8f", 0.1546, 0.4376, 0.2074]], "relaxed_in": "r²SCAN+rVV10", "starting_structure": "a measured one from the Crystallography Open Database"}}, "ground_state": {"method": "r²SCAN+rVV10", "program": "dft", "energy_above_hull_meV_per_atom": 247, "magnetic_order": "antiferromagnetic"}, "notes_on_the_results": {"notes": ["The layer's gap comes out indirect, with its valence top at X and its conduction bottom at Γ, but by under 0.1 eV, too little for the method to settle.", "In HSE06, by the DFT code, at the same positions and without spin–orbit coupling, the layer's gap is 2.51 eV. The crystal's gap in HSE06 is 2.55 eV.", "The cell given is the layer's magnetic one, with 2 times the area of its chemical cell."]}, "run_times": {"this_property": ["r²SCAN+rVV10 single point, 15 runs (140 atoms, spin-polarised): from 42 s (6 k-points, cell with vacuum) to 80 s (18 k-points) on 16 vCPUs (AMD EPYC), summing to 16 min.", "r²SCAN+rVV10 relaxation in a fixed cell, 7 runs (140 atoms, spin-polarised): from 85 s (6 k-points, cell with vacuum, 8 steps) to 2.6 min (18 k-points, 9 steps) on 16 vCPUs (AMD EPYC), summing to 12 min.", "r²SCAN+rVV10 single point with band energies, 2 runs (140 atoms, 6 k-points, spin-polarised, cell with vacuum): 1.9 min (bands at 22 k-points) and 3.0 min (bands at 35 k-points) on 16 vCPUs (AMD EPYC).", "HSE06 single point with band energies, 2 runs (140 atoms, 4 k-points, bands at 2 k-points, spin-polarised): 3.0 min and 6.3 min (cell with vacuum) on 32 vCPUs (AMD EPYC).", "Together these used 14 vCPU-hours."]}}